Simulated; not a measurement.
{"formula": "LaSc", "space_group": "Cmcm", "property": "relaxed structure and formation energy", "method": {"name": "r²SCAN", "program": "dft", "known_error": "On alloys and other crystals with few anions or none in our tests, it missed measured formation enthalpies by 0.05 eV per atom and volumes by 1.5% on average. Its competing phases and elements may have used any of our builds. Put on one zero, their energies agreed within 0.13 meV per atom in nine of ten, but about one magnetic run in fifty ended in another state."}, "notes": ["A learned potential took the relaxation's first steps, and DFT finished it. No distortion of lower symmetry was looked for, except any that an order of spins or orbitals brings, so the crystal may be unstable against one.", "The hull is built from a list of measured and predicted phases of these elements, in the same method. Most of those were relaxed by a learned potential and then loosely by DFT, which in a few left the potential's cell as it was.", "In our tests the cohesive energies of 22 transition metals missed by 0.4 eV per atom on average, and a compound carries its elements' errors in proportion.", "The states at the Fermi level are averaged over about 0.1 eV.", "The formation energy is relative to double hcp La and hcp Sc (ferromagnetic in r²SCAN, unlike the real metal; the moments lower that metal by about 40 meV per Sc atom).", "r²SCAN can give a metal moments that are too large, or that the real one lacks, and can choose the wrong order."], "caution": "Some of these results are doubtful; see the notes after them.", "structure": {"cell": {"a": 3.48, "b": 13.4, "c": 5.464}, "sites": [["La", "4c", 0, 0.1643, 0.25], ["Sc", "4c", 0, 0.4386, 0.25]], "relaxed_in": "r²SCAN", "before_relaxation": {"source": "a calculated one from the Alexandria database", "space_group": "Cmcm", "cell": {"a": 3.459, "b": 13.185, "c": 5.414}, "sites": [["La", "4c", 0, 0.1683, 0.25], ["Sc", "4c", 0, 0.4398, 0.25]]}}, "values": {"formation_energy_eV_per_atom": 0.07, "energy_above_hull_meV_per_atom": 70, "cohesive_energy_eV_per_atom": 3.91, "band_gap_eV": 0.0, "states_at_fermi_level_per_eV_per_atom": 0.56, "unenhanced_sommerfeld_coefficient_mJ_per_K2_per_mol_of_atoms": 1.33, "density_g_per_cm3": 4.79, "volume_Å3_per_atom": 31.85, "magnetic_order": "antiferromagnetic", "kind_of_order_is_decided_in_this_method": true, "net_moment_μB_per_formula_unit": 0.0, "dimensions_of_bonding": 3, "is_polar": false, "nearest_neighbours_Å": {"Sc–Sc": 3.19, "La–La": 3.48}, "neighbours": {"La": "6 La (2 at 3.48 and 4 at 3.97 Å) and 7 Sc (2 at 3.49, 4 at 3.52 and 1 at 3.68 Å)", "Sc": "4 Sc (2 at 3.19 and 2 at 3.48 Å) and 7 La (2 at 3.49, 4 at 3.52 and 1 at 3.68 Å)"}, "lowest_mixture_of_other_formulas": [{"formula": "La", "share_of_atoms": 0.5}, {"formula": "Sc", "share_of_atoms": 0.5}], "energy_above_that_mixture_meV_per_atom": 70}, "notes_on_the_results": {"notes": ["Another structure of this formula, one built by analogy with a form of LaY, in space group R3m, lies 12 meV per atom above the crystal.", "In its magnetic order, a distortion strains the crystal by up to 0.2% and shifts atoms by up to 0.02 Å, which is averaged out in the structure that is given."]}, "run_times": {"relaxation_and_ground_state": ["The learned potential PET-MAD, first guess at the structure, which DFT may not use (4 atoms): 10 s on 4 vCPUs (AMD EPYC).", "r²SCAN single point, 8 runs: from 15 s (4 atoms, 320 k-points, light settings) to 65 s (4 atoms, 320 k-points, spin-polarised, light settings) on 4 vCPUs (Intel Xeon), summing to 4.5 min.", "r²SCAN single point, 6 runs (8 atoms, spin-polarised, light settings): from 8 s (160 k-points) to 12 s (192 k-points) on 16 vCPUs (AMD EPYC), summing to 60 s.", "r²SCAN relaxation, 6 runs (spin-polarised): from 14 s (4 atoms, 360 k-points, 5 steps) to 6.2 min (8 atoms, 960 k-points, 4 steps) on 16 vCPUs, summing to 8.0 min.", "r²SCAN single point with band energies (8 atoms, 960 k-points, bands at 466 k-points, spin-polarised): 94 s on 16 vCPUs (AMD EPYC).", "Together these used 3.1 vCPU-hours."]}}